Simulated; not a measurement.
{"subject": "A step of wet etching: the Si–O bond of SiH₂(OSiH₃)–OSiH₃, attacked in water by water, helped by H₃PO₄, with 3 further water molecules", "context": "The cluster is a free molecule that stands for one site of hydrogen silsesquioxane, with no lattice to hold it. The etchant is met in hot phosphoric acid. Clusters and etchants are crossed systematically, so this needn't be a workable etch, and one step's rate isn't a film's etch rate.", "cluster_smiles": "[SiH3]O[SiH2:1][O:2][SiH3]", "etchant_smiles": "[OH2:3].OP(O)(O)=O", "numbered_atoms": "1 is the centre, 2 leaves it, and 3 or an atom like it attacks. Protons on N, O, S and halogens are free to move, so the names are of the starting forms.", "total_charge": 0, "method": {"search": "A learned potential (OrbMol-v2), with a correction for the solvent that we fitted to DFT, searched at random for the complexes, intermediates and saddles, with protons passing directly or by way of the other molecules. It kept only paths on which the named etchant breaks the named bond, though a water may bind the centre too, and which leave the cluster's other bonds whole. So an attack by another of the molecules, on another bond or on a capping group may be faster. Most of that search ran on a quicker network that we taught to copy the potential, which then refined the lowest. All structures are closed shells, so no path by way of radicals, or of the solid's own electrons and holes, was searched.", "structures_and_vibrations": "B3LYP-D4 in PySCF, in a C-PCM continuum of water with SMD's radii (but at least 2 Å for metals), then converged the lowest candidates, followed each saddle downhill to both its ends by relaxations in short steps, and gave the vibrations, by differences of its forces. Its basis is def2-SVP on H to F, and def2-TZVP on heavier atoms without the main groups' f functions, with diffuse functions on N, chalcogens and halogens. Every structure, vibration and energy here is from DFT or beyond. ", "energies": "Final energies are single points by PySCF, in the def2-TZVPD basis with density fitting, in SMD's continuum of water at 25 °C, with SMD18's radii for Br and I and at least 2 Å for each metal. Elements past Kr have def2's scalar-relativistic core potentials, and there is no other relativity, no spin–orbit coupling and no counterpoise correction. The second continuum is C-PCM, with 1.2 times the van der Waals radii (1.32 Å for H, and at least 2.4 Å for metals) and no surface tensions. The values in a vacuum are on the same structures. There most ions with two or more negative charges don't bind their last electrons, which only the basis holds in. CCSD(T) is a composite estimate of its basis limit in a vacuum, with ωB97M-V's solvation energy added: Hartree–Fock in quadruple zeta, MP2's correlation extrapolated from triple and quadruple zeta (both by PySCF), and Psi4's DLPNO-CCSD(T) less its local MP2 in triple zeta, with its normal cut-offs, but for a tight one on pairs and looser ones on triples. The bases are jun-cc-pV(n+d)Z for H, B to F and Al to Cl, cc-pwCVnZ for the d block, and aug-cc-pwCVnZ less its highest diffuse shell for the heavier p block, with core potentials from Cu on. The d block's outer cores and the heavier p block's d shells are correlated, and other cores are frozen. On 14 small reactions of ours, the local approximation was 0.014 eV (0.6% of their mean size) from canonical CCSD(T) on average, and at most 0.04 eV (3%), and bound every complex a little too weakly.", "charges_and_bond_orders": "Charges, Wiberg's bond orders (both in intrinsic atomic orbitals) and frontier levels are ωB97M-V's in SMD. Atoms are numbered by their lines in that point's own structure, and angles are in degrees.", "free_energies": "A free energy adds to each method's energy the zero-point and thermal terms of a rigid rotor and harmonic oscillator, with Grimme's free-rotor entropy for soft modes, at 1 mol/L. Each state is the lowest arrangement that was found for it, with no symmetry number or entropy of conformers, so values are for one bond. Changes of conformer and of hydrogen bonds, the moves of protons away from an intermediate's centre or within the reactants' and products' complexes, and a metal's uptake of water are all taken to be fast.", "barriers_and_rates": "The barrier is the largest rise in free energy along the path, from the separate reactants, their complex, or any intermediate that is reached before that rise's top. B3LYP-D4, with estimated thermal terms, judges which minima off the path are so reached. But where such a minimum seemed deep enough to raise the barrier, and its way in lay within about 30 kJ/mol of that top, ωB97M-V at 25 °C settles it for all methods. Every method's barrier is along the path that is lowest by ωB97M-V, which needn't be its own lowest. Rates are Eyring's, with no tunnelling or recrossing. The continuum is that of pure water at 25 °C at every temperature, which is a rough stand-in for a hot or concentrated bath, and its own entropy is counted in the energy. Bringing molecules together costs a gas's entropy here, so a barrier from the separate reactants probably grows too fast with temperature, by roughly 15 kJ/mol in 100 K, and these rates give no reliable activation energy."}, "known_errors": "These calculations missed their check against measurements, in every method. On 31 measured rates of molecules in water, ωB97M-V's barriers are 13 kJ/mol (17%) off on average, which is over a hundredfold in rate. It orders 49 of 53 clearly different pairs of molecules' rates rightly, but its differences are about as far off as the measured ones are large. Against 19 etch rates of Si, Ge and their compounds, each taken as one site's barrier, it's 27 kJ/mol (30%) off, and orders only 16 of 21 clear pairs rightly, so it doesn't predict selectivities. Its 22 activation energies are 30 kJ/mol (51%) too low on average. No molecule tested an oxidation, fluoride's attack on Si, or any bond of Si or Ge but Si–O, and nothing tested HfO₂, ZrO₂, a low-k film or any III–V compound but AlN. For Si–O bonds, ωB97M-V's barriers are 13 kJ/mol (19%) too high on average for four methylsiloxanes with H₃O⁺ and OH⁻, but 30 (30%) too low against six etch rates of silica. Water's own path also runs in such a bath, so a barrier above water's doesn't mean that this etchant slows the step. In our own tests, three new searches in place of the one, with an earlier and less thorough way of following them up, moved 102 barriers by 4 kJ/mol (6%) on average, 13 of them by over 10, and by at most 26. Converging and vibrating the structures again in a triple-zeta basis on every atom moved 21 smaller cases' barriers by 1.2 kJ/mol (1.4%) on average, and by at most 4. The forces leave out the grid's response. Adding it, on a finer grid, moved 34 structures' free energies by 0.3 kJ/mol on average (0.4% of a typical barrier), and by at most 3.", "separate_reactants": {"about": "The zero of every level is the cluster alone at 1 mol/L, and the etchant together with its waters at 1 mol/L, each in the continuum.", "cluster": {"centre": "Si3", "centre's_charge": 1.41, "centre's_neighbours": [{"atoms": "Si3–O4", "group": "O(Si), which leaves", "length_ang": 1.635, "bond_order": 0.73, "charge": -1.02, "hydrogen_bonds_accepted": 0}, {"atoms": "Si3–O2", "group": "O(Si)", "length_ang": 1.636, "bond_order": 0.73, "charge": -1.02, "hydrogen_bonds_accepted": 0, "angle_from_the_leaving_atom": 110}, {"atoms": "Si3–H9", "group": "H", "length_ang": 1.476, "bond_order": 0.88, "charge": -0.2, "angle_from_the_leaving_atom": 108}, {"atoms": "Si3–H10", "group": "H", "length_ang": 1.477, "bond_order": 0.87, "charge": -0.2, "angle_from_the_leaving_atom": 110}], "highest_filled_eV": -10.707, "lowest_empty_eV": 0.926}, "etchant_with_its_waters": {"molecules": "H₃PO₄ + 4 H₂O", "highest_filled_eV": -11.133}}, "mechanism": "associative: the centre takes a new group, and the bond breaks afterwards", "lowest_path_found": [{"point": "the reactants' complex", "molecules": "Si₃H₈O₂ + H₃PO₄ + 4 H₂O", "free_energy_at_25_C_kJ_per_mol": {"ωB97M-V": 34.4, "PBE0-D3(BJ)": 32.7, "r²SCAN-D4": 32.9, "LC-ωPBE-D3(BJ)": 34.2, "ωB97M-V in C-PCM": 42.1}, "energy_without_thermal_terms_by_ωB97M-V_kJ_per_mol": -32.5, "centre": "Si3", "centre's_charge": 1.38, "centre's_neighbours": [{"atoms": "Si3–O4", "group": "O(Si), which leaves", "length_ang": 1.653, "bond_order": 0.71, "charge": -1.0, "hydrogen_bonds_accepted": 1}, {"atoms": "Si3–O2", "group": "O(Si)", "length_ang": 1.625, "bond_order": 0.75, "charge": -1.01, "hydrogen_bonds_accepted": 0, "angle_from_the_leaving_atom": 110}, {"atoms": "Si3–H18", "group": "H", "length_ang": 1.479, "bond_order": 0.86, "charge": -0.2, "angle_from_the_leaving_atom": 109}, {"atoms": "Si3–H19", "group": "H", "length_ang": 1.471, "bond_order": 0.89, "charge": -0.18, "angle_from_the_leaving_atom": 107}]}, {"point": "saddle 1", "what": "Between the two ends of its descents, Si3–O13 forms, H23 moves from O11 to O12, H28 moves from O12 to O14 and H31 moves from O13 to O9.", "unstable_mode_per_cm": "360i", "that_mode_mostly_changes": ["O13–H31", "O9–H31"], "free_energy_at_25_C_kJ_per_mol": {"ωB97M-V": 81.5, "PBE0-D3(BJ)": 70.7, "r²SCAN-D4": 66.4, "LC-ωPBE-D3(BJ)": 71.9, "ωB97M-V in C-PCM": 87.2}, "energy_without_thermal_terms_by_ωB97M-V_kJ_per_mol": 25.6, "centre": "Si3", "centre's_charge": 1.33, "centre's_neighbours": [{"atoms": "Si3–O4", "group": "O(Si), which leaves", "length_ang": 1.847, "bond_order": 0.46, "charge": -0.98, "hydrogen_bonds_accepted": 1}, {"atoms": "Si3–O2", "group": "O(Si)", "length_ang": 1.7, "bond_order": 0.64, "charge": -0.99, "hydrogen_bonds_accepted": 1, "angle_from_the_leaving_atom": 91}, {"atoms": "Si3–O13", "group": "OH", "length_ang": 1.825, "bond_order": 0.5, "charge": -0.81, "hydrogen_bonds_accepted": 1, "angle_from_the_leaving_atom": 176}, {"atoms": "Si3–H18", "group": "H", "length_ang": 1.478, "bond_order": 0.86, "charge": -0.21, "angle_from_the_leaving_atom": 89}, {"atoms": "Si3–H19", "group": "H", "length_ang": 1.484, "bond_order": 0.85, "charge": -0.21, "angle_from_the_leaving_atom": 90}], "other_changing_bonds": [{"atoms": "O9–H31", "length_ang": 1.128, "bond_order": 0.5}, {"atoms": "O12–H28", "length_ang": 1.394, "bond_order": 0.27}, {"atoms": "O13–H31", "length_ang": 1.3, "bond_order": 0.34}, {"atoms": "O14–H28", "length_ang": 1.078, "bond_order": 0.56}], "other_imaginary_modes_counted_as_real_per_cm": ["65i"]}, {"point": "intermediate 1", "what": "an adduct", "molecules": "Si₃H₉O₃⁻ + H₃PO₄ + H₃O⁺ + 2 H₂O", "free_energy_at_25_C_kJ_per_mol": {"ωB97M-V": 76.1, "PBE0-D3(BJ)": 67.6, "r²SCAN-D4": 61.7, "LC-ωPBE-D3(BJ)": 71.8, "ωB97M-V in C-PCM": 79.1}, "energy_without_thermal_terms_by_ωB97M-V_kJ_per_mol": 6.0, "centre": "Si3", "centre's_charge": 1.33, "centre's_neighbours": [{"atoms": "Si3–O4", "group": "O(Si), which leaves", "length_ang": 1.832, "bond_order": 0.48, "charge": -0.99, "hydrogen_bonds_accepted": 1}, {"atoms": "Si3–O2", "group": "O(Si)", "length_ang": 1.82, "bond_order": 0.49, "charge": -0.99, "hydrogen_bonds_accepted": 1, "angle_from_the_leaving_atom": 177}, {"atoms": "Si3–O13", "group": "OH", "length_ang": 1.709, "bond_order": 0.65, "charge": -0.84, "hydrogen_bonds_accepted": 1, "angle_from_the_leaving_atom": 90}, {"atoms": "Si3–H18", "group": "H", "length_ang": 1.477, "bond_order": 0.85, "charge": -0.22, "angle_from_the_leaving_atom": 89}, {"atoms": "Si3–H19", "group": "H", "length_ang": 1.487, "bond_order": 0.84, "charge": -0.22, "angle_from_the_leaving_atom": 91}]}, {"point": "saddle 2", "what": "Between the two ends of its descents, Si3–O4 breaks and H33 moves from O14 to O4.", "unstable_mode_per_cm": "425i", "that_mode_mostly_changes": ["O14–H33", "O4–H33"], "free_energy_at_25_C_kJ_per_mol": {"ωB97M-V": 73.0, "PBE0-D3(BJ)": 66.2, "r²SCAN-D4": 61.1, "LC-ωPBE-D3(BJ)": 68.9, "ωB97M-V in C-PCM": 72.2}, "energy_without_thermal_terms_by_ωB97M-V_kJ_per_mol": 11.7, "note": "By ωB97M-V, with the thermal terms, it lies under a neighbouring minimum, and so is no barrier from that side.", "centre": "Si3", "centre's_charge": 1.33, "centre's_neighbours": [{"atoms": "Si3–O4", "group": "OH(Si), which leaves", "length_ang": 1.962, "bond_order": 0.38, "charge": -0.91, "hydrogen_bonds_accepted": 0}, {"atoms": "Si3–O2", "group": "O(Si)", "length_ang": 1.766, "bond_order": 0.54, "charge": -1.0, "hydrogen_bonds_accepted": 1, "angle_from_the_leaving_atom": 177}, {"atoms": "Si3–O13", "group": "OH", "length_ang": 1.696, "bond_order": 0.67, "charge": -0.85, "hydrogen_bonds_accepted": 1, "angle_from_the_leaving_atom": 88}, {"atoms": "Si3–H18", "group": "H", "length_ang": 1.472, "bond_order": 0.86, "charge": -0.21, "angle_from_the_leaving_atom": 86}, {"atoms": "Si3–H19", "group": "H", "length_ang": 1.481, "bond_order": 0.85, "charge": -0.2, "angle_from_the_leaving_atom": 87}], "other_changing_bonds": [{"atoms": "O4–H33", "length_ang": 1.161, "bond_order": 0.46}, {"atoms": "O14–H33", "length_ang": 1.26, "bond_order": 0.37}]}, {"point": "the products' complex", "molecules": "H₃PO₄ + Si₂H₆O₂ + SiH₄O + 3 H₂O", "free_energy_at_25_C_kJ_per_mol": {"ωB97M-V": 37.4, "PBE0-D3(BJ)": 30.9, "r²SCAN-D4": 31.3, "LC-ωPBE-D3(BJ)": 35.4, "ωB97M-V in C-PCM": 39.0}, "energy_without_thermal_terms_by_ωB97M-V_kJ_per_mol": -26.8, "centre": "Si3", "centre's_charge": 1.39, "centre's_neighbours": [{"atoms": "Si3–O4", "group": "OH(Si), which leaves", "length_ang": 4.06, "bond_order": 0, "charge": -0.88, "hydrogen_bonds_accepted": 1}, {"atoms": "Si3–O2", "group": "O(Si)", "length_ang": 1.637, "bond_order": 0.73, "charge": -1.01, "hydrogen_bonds_accepted": 0}, {"atoms": "Si3–O6", "group": "OH", "length_ang": 1.646, "bond_order": 0.76, "charge": -0.9, "hydrogen_bonds_accepted": 1}, {"atoms": "Si3–H18", "group": "H", "length_ang": 1.482, "bond_order": 0.86, "charge": -0.2}, {"atoms": "Si3–H19", "group": "H", "length_ang": 1.475, "bond_order": 0.89, "charge": -0.19}]}], "barrier": {"at_25_C_kJ_per_mol": {"ωB97M-V": 81.5, "PBE0-D3(BJ)": 70.7, "r²SCAN-D4": 66.4, "LC-ωPBE-D3(BJ)": 71.9, "ωB97M-V in C-PCM": 87.2}, "range_over_the_methods_kJ_per_mol": 20.8, "that_range_as_percent_of_ωB97M-V's_barrier": 26, "by_ωB97M-V_it_runs": "from the separate reactants to saddle 1", "its_parts_by_ωB97M-V_kJ_per_mol": {"energy_in_a_vacuum": 25.4, "the_continuum": 0.1, "zero_point_energy": -3.5, "thermal_enthalpy": -3.4, "minus_T_times_entropy": 62.9}, "the_same_rise_by_the_structures'_B3LYP-D4_kJ_per_mol": 79.9}, "rates": [{"celsius": 25, "barrier_by_ωB97M-V_kJ_per_mol": 81.5, "log10_of_the_rate_per_second_with_1_mol_per_L_of_etchant": {"ωB97M-V": -1.5, "PBE0-D3(BJ)": 0.4, "r²SCAN-D4": 1.2, "LC-ωPBE-D3(BJ)": 0.2, "ωB97M-V in C-PCM": -2.5}, "log10_of_the_dilute_rate_constant_from_the_separate_reactants_by_ωB97M-V_L_per_mol_s": -1.5}, {"celsius": 80, "barrier_by_ωB97M-V_kJ_per_mol": 93.2, "log10_of_the_rate_per_second_with_1_mol_per_L_of_etchant": {"ωB97M-V": -0.9, "PBE0-D3(BJ)": 0.7, "r²SCAN-D4": 1.3, "LC-ωPBE-D3(BJ)": 0.5, "ωB97M-V in C-PCM": -1.8}}, {"celsius": 160, "barrier_by_ωB97M-V_kJ_per_mol": 110.2, "log10_of_the_rate_per_second_with_1_mol_per_L_of_etchant": {"ωB97M-V": -0.3, "PBE0-D3(BJ)": 1.0, "r²SCAN-D4": 1.5, "LC-ωPBE-D3(BJ)": 0.7, "ωB97M-V in C-PCM": -1.0}}], "another_path": {"mechanism": "direct: no adduct of the new group was found to lie on the path", "points": ["the reactants' complex", {"point": "saddle 3", "what": "Between the two ends of its descents, Si3–O13 forms, Si3–O4 breaks, H24 moves from O7 to O14, H28 moves from O12 to O11, H30 moves from O13 to O12 and H33 moves from O14 to O4.", "unstable_mode_per_cm": "461i", "that_mode_mostly_changes": ["O4–H33", "O14–H33"], "free_energy_at_25_C_kJ_per_mol": {"ωB97M-V": 87.9, "PBE0-D3(BJ)": 75.8, "r²SCAN-D4": 70.3, "LC-ωPBE-D3(BJ)": 77.0, "ωB97M-V in C-PCM": 95.7}, "energy_without_thermal_terms_by_ωB97M-V_kJ_per_mol": 34.2, "centre": "Si3", "centre's_charge": 1.32, "centre's_neighbours": [{"atoms": "Si3–O4", "group": "O(Si), which leaves", "length_ang": 1.946, "bond_order": 0.38, "charge": -0.94, "hydrogen_bonds_accepted": 1}, {"atoms": "Si3–O2", "group": "O(Si)", "length_ang": 1.692, "bond_order": 0.65, "charge": -1.0, "hydrogen_bonds_accepted": 1, "angle_from_the_leaving_atom": 88}, {"atoms": "Si3–O13", "group": "OH", "length_ang": 1.774, "bond_order": 0.56, "charge": -0.84, "hydrogen_bonds_accepted": 1, "angle_from_the_leaving_atom": 175}, {"atoms": "Si3–H18", "group": "H", "length_ang": 1.475, "bond_order": 0.86, "charge": -0.2, "angle_from_the_leaving_atom": 86}, {"atoms": "Si3–H19", "group": "H", "length_ang": 1.481, "bond_order": 0.85, "charge": -0.21, "angle_from_the_leaving_atom": 88}], "other_changing_bonds": [{"atoms": "O4–H33", "length_ang": 1.269, "bond_order": 0.36}, {"atoms": "O7–H24", "length_ang": 1.49, "bond_order": 0.2}, {"atoms": "O11–H28", "length_ang": 1.378, "bond_order": 0.28}, {"atoms": "O12–H28", "length_ang": 1.082, "bond_order": 0.56}, {"atoms": "O12–H30", "length_ang": 1.067, "bond_order": 0.58}, {"atoms": "O13–H30", "length_ang": 1.422, "bond_order": 0.25}, {"atoms": "O14–H24", "length_ang": 1.037, "bond_order": 0.63}, {"atoms": "O14–H33", "length_ang": 1.154, "bond_order": 0.47}], "other_imaginary_modes_counted_as_real_per_cm": ["61i"]}, "the products' complex"], "barrier_at_25_C_kJ_per_mol": {"ωB97M-V": 87.9, "PBE0-D3(BJ)": 75.8, "r²SCAN-D4": 70.3, "LC-ωPBE-D3(BJ)": 77.0, "ωB97M-V in C-PCM": 95.7}}, "net_reaction": {"about": "That bond's reaction with the neutral reagent, between separate molecules in the continuum with no explicit water, each at 1 mol/L but for water, which is pure. Against eight measured equilibria, ωB97M-V's net reactions are 28 kJ/mol (109%) too favourable for the four in which HF replaces a borate's OH, and 6 (47%) off on average for the rest.", "smiles": "O + [SiH3]O[SiH2]O[SiH3] >> O[SiH2]O[SiH3] + O[SiH3]", "free_energy_at_25_C_kJ_per_mol": {"ωB97M-V": 3.7, "PBE0-D3(BJ)": 4.7, "r²SCAN-D4": 2.9, "LC-ωPBE-D3(BJ)": 6.5, "CCSD(T)": 6.2, "ωB97M-V in C-PCM": 3.8}, "energy_without_thermal_terms_by_ωB97M-V_kJ_per_mol": 17.4}, "other_saddles_or_held_points": {"about": "These are the structures' own B3LYP-D4 energies, with no thermal terms, above the reactants' complex. None is on the paths above.", "list": [{"between": ["the products' complex", "an adduct"], "is_a_saddle": true, "energy_kJ_per_mol": 63.1, "changing_bonds_ang": ["Si–O 2.23", "O–H 1.27", "O–H 1.15"]}, {"between": ["the products' complex", "an adduct"], "is_a_saddle": true, "energy_kJ_per_mol": 63.4, "changing_bonds_ang": ["Si–O 1.99", "O–H 1.19", "O–H 1.45", "O–H 1.05", "O–H 1.08", "O–H 1.39", "O–H 1.23"]}, {"between": ["the reactants' complex", "an adduct"], "is_a_saddle": true, "energy_kJ_per_mol": 67.7, "changing_bonds_ang": ["Si–O 1.91", "Si–O 1.91", "O–H 1.11", "O–H 1.56", "O–H 1.33"]}]}, "starts_in_the_search": 9395, "series": ["Si–OSiH₃, with OSiH₃ or H on the centre, in which what changes is the number of H groups on the centre", "SiH₂(OSiH₃)–OSiH₃ with each etchant"], "structures_ang": {"the separate cluster": ["Si 0.548 -2.071 0.782", "O 0.091 -0.633 1.444", "Si -0.015 0.991 1.271", "O 0.068 1.395 -0.311", "Si -0.510 1.224 -1.845", "H 1.959 -2.357 1.134", "H 0.407 -2.004 -0.694", "H -0.331 -3.131 1.326", "H 1.122 1.634 1.957", "H -1.312 1.419 1.835", "H 0.535 0.589 -2.682", "H -1.727 0.377 -1.837", "H -0.835 2.566 -2.381"], "the reactants' complex": ["Si 3.364 -1.087 -2.142", "O 1.911 -0.321 -2.231", "Si 0.371 -0.133 -2.716", "O -0.629 -1.075 -1.796", "Si -0.672 -2.648 -1.252", "O -1.736 -0.435 1.967", "O 1.437 1.359 2.718", "P 1.681 0.702 1.301", "O 3.108 0.373 1.106", "O 0.790 -0.598 1.228", "O 1.172 1.714 0.216", "O -1.102 1.909 3.155", "O -1.214 2.641 0.447", "O -2.608 0.426 -0.448", "H 3.616 -1.803 -3.417", "H 3.352 -2.061 -1.029", "H 4.420 -0.073 -1.926", "H 0.252 -0.559 -4.127", "H -0.053 1.262 -2.522", "H -1.531 -2.685 -0.051", "H -1.248 -3.506 -2.314", "H 0.700 -3.104 -0.934", "H -1.799 1.933 0.089", "H -2.123 -1.264 2.288", "H 0.486 1.611 2.941", "H -3.493 0.383 -0.841", "H -0.174 -0.531 1.514", "H -1.493 1.028 2.936", "H -1.440 2.161 4.028", "H -1.330 2.591 1.420", "H 0.215 2.073 0.301", "H -2.216 -0.203 1.133", "H -2.016 -0.080 -1.043"], "saddle 1": ["Si -1.840 -1.721 -0.030", "O -0.888 -0.438 -0.497", "Si 0.410 -0.362 -1.592", "O 0.738 -2.165 -1.367", "Si 0.744 -3.347 -2.519", "O -1.600 5.445 1.174", "O -1.126 1.624 1.189", "P 0.258 2.368 1.430", "O 0.753 2.872 0.052", "O -0.121 3.616 2.299", "O 1.239 1.522 2.172", "O 1.106 -1.073 2.595", "O 0.203 1.436 -1.826", "O 1.963 -2.544 0.803", "H -2.303 -2.488 -1.209", "H -3.006 -1.119 0.658", "H -1.137 -2.618 0.913", "H 1.737 -0.064 -1.016", "H 0.087 -0.596 -3.022", "H 1.801 -3.100 -3.534", "H 1.016 -4.637 -1.839", "H -0.565 -3.420 -3.214", "H 1.125 -0.089 2.400", "H -1.227 5.717 0.319", "H -1.075 0.869 0.537", "H -2.484 5.107 0.960", "H -0.698 4.314 1.846", "H 1.562 -1.895 1.565", "H 0.188 -1.283 2.828", "H -0.631 1.720 -2.231", "H 0.498 2.231 -0.840", "H 1.833 -3.464 1.095", "H 1.442 -2.418 -0.098"], "intermediate 1": ["Si -1.175 2.378 -2.660", "O -0.224 1.611 -1.555", "Si 0.224 -0.149 -1.441", "O 0.680 -1.910 -1.223", "Si 0.616 -3.147 -2.306", "O 2.517 -0.026 1.941", "O -1.956 1.382 1.172", "P -0.673 1.987 1.839", "O 0.180 2.656 0.713", "O -1.187 3.151 2.774", "O 0.089 1.015 2.673", "O -0.677 -1.636 2.572", "O -1.174 -0.392 -0.489", "O 1.409 -2.218 1.201", "H -2.457 1.655 -2.862", "H -0.485 2.479 -3.972", "H -1.459 3.743 -2.155", "H 1.483 0.241 -0.774", "H 0.094 -0.325 -2.912", "H 1.559 -2.924 -3.434", "H 0.993 -4.398 -1.603", "H -0.752 -3.297 -2.869", "H -0.482 -0.675 2.697", "H 2.851 0.473 1.179", "H -1.735 0.648 0.490", "H 1.686 0.441 2.208", "H -1.648 3.881 2.324", "H 1.952 -1.378 1.441", "H -0.707 -2.017 3.463", "H -1.268 -1.292 -0.141", "H 0.034 2.285 -0.246", "H 0.548 -2.101 1.752", "H 1.144 -2.144 0.205"], "saddle 2": ["Si -1.192 2.397 -2.665", "O -0.228 1.611 -1.577", "Si 0.205 -0.094 -1.423", "O 0.699 -1.975 -1.157", "Si 0.661 -3.201 -2.281", "O 2.552 0.013 1.934", "O -1.966 1.423 1.175", "P -0.682 2.017 1.850", "O 0.168 2.707 0.728", "O -1.193 3.174 2.791", "O 0.084 1.036 2.665", "O -0.734 -1.626 2.594", "O -1.159 -0.390 -0.460", "O 1.407 -2.283 1.136", "H -2.470 1.668 -2.860", "H -0.505 2.513 -3.975", "H -1.467 3.750 -2.128", "H 1.482 0.217 -0.760", "H 0.104 -0.406 -2.867", "H 1.634 -2.930 -3.366", "H 1.017 -4.458 -1.583", "H -0.699 -3.302 -2.861", "H -0.504 -0.673 2.695", "H 2.863 0.512 1.162", "H -1.752 0.676 0.513", "H 1.704 0.450 2.187", "H -1.651 3.911 2.349", "H 1.949 -1.479 1.382", "H -0.767 -1.978 3.497", "H -1.239 -1.288 -0.102", "H 0.039 2.339 -0.216", "H 0.583 -2.173 1.692", "H 1.058 -2.160 -0.068"], "the products' complex": ["Si 0.288 -2.602 -1.166", "O 1.269 -1.297 -1.386", "Si 1.650 0.016 -2.286", "O 1.864 -0.075 1.768", "Si 3.005 -1.256 1.512", "O 1.077 1.388 -1.577", "O -1.249 1.069 -0.373", "P -1.333 1.236 1.113", "O -0.744 0.001 1.892", "O -0.597 2.529 1.622", "O -2.774 1.417 1.660", "O 1.909 2.411 0.788", "O -4.585 0.036 0.535", "O -3.043 -0.601 -1.591", "H 1.133 -3.809 -1.013", "H -0.524 -2.405 0.054", "H -0.599 -2.763 -2.343", "H 1.056 -0.159 -3.633", "H 3.116 0.161 -2.351", "H 3.815 -0.946 0.312", "H 3.903 -1.356 2.690", "H 2.277 -2.533 1.349", "H 0.160 1.327 -1.181", "H 1.790 2.176 -0.166", "H -4.130 -0.280 -0.291", "H 0.257 -0.114 1.827", "H 2.042 0.858 1.477", "H 2.568 3.120 0.838", "H 0.369 2.590 1.343", "H -3.519 0.840 1.223", "H -4.802 -0.765 1.038", "H -2.333 -0.006 -1.248", "H -3.319 -0.212 -2.434"], "saddle 3": ["Si -2.105 -1.372 0.063", "O -0.653 -1.052 -0.682", "Si -0.249 -0.078 -2.004", "O -1.686 1.123 -1.476", "Si -2.961 1.632 -2.401", "O 1.169 -1.073 5.006", "O 0.506 0.922 1.955", "P 1.733 0.107 1.636", "O 1.309 -1.352 1.135", "O 2.561 -0.209 2.944", "O 2.691 0.723 0.638", "O 3.336 -0.482 -1.406", "O 1.160 -1.052 -2.464", "O -0.963 2.354 0.481", "H -2.481 -0.303 1.014", "H -3.173 -1.550 -0.947", "H -1.908 -2.636 0.809", "H 0.643 1.076 -1.783", "H -1.009 -0.342 -3.247", "H -3.755 2.590 -1.594", "H -2.483 2.306 -3.635", "H -3.808 0.479 -2.789", "H 0.896 -1.997 4.887", "H -0.337 1.761 1.057", "H 0.336 -0.580 5.082", "H 0.630 -1.329 0.411", "H 2.015 -0.538 3.723", "H 3.080 0.030 -0.488", "H 3.830 -1.287 -1.174", "H 2.422 -0.779 -1.869", "H 1.017 -1.999 -2.619", "H -0.441 3.123 0.194", "H -1.324 1.787 -0.457"]}, "run_times": ["search by a learned potential (OrbMol-v2) plus a model of solvation (33 atoms): 1,018 s on 32 vCPUs (AMD EPYC).", "convergence of saddles, with the descents to their ends, by B3LYP-D4 in C-PCM water, in PySCF, 7 runs (33 atoms): 487 to 1,972 s each on 16 vCPUs (AMD EPYC, Intel Xeon).", "relaxation of the lowest candidates by B3LYP-D4 in C-PCM water, in PySCF, 3 runs (33 atoms): 621 to 880 s each on 16 vCPUs (AMD EPYC).", "vibrations by B3LYP-D4 in C-PCM water, in PySCF, 6 runs (33 atoms): 831 to 1,460 s each on 32 vCPUs (AMD EPYC).", "def2-TZVPD single points in PySCF, in four functionals in SMD water, and in ωB97M-V also in C-PCM and a vacuum, 10 runs (33 atoms): 807 to 1,110 s each on 8 vCPUs (AMD EPYC, Intel Xeon).", "search by a learned potential (OrbMol-v2) plus a model of solvation, 2 runs (13 to 20 atoms): 119 to 636 s each on 16 vCPUs (AMD EPYC, Intel Xeon).", "relaxation of the lowest candidates by B3LYP-D4 in C-PCM water, in PySCF, 4 runs (3 to 13 atoms): 17 to 348 s each on 4 vCPUs (AMD EPYC).", "vibrations by B3LYP-D4 in C-PCM water, in PySCF, 4 runs (3 to 13 atoms): 7 to 270 s each on 4 vCPUs (AMD EPYC, Intel Xeon).", "relaxation of the lowest candidates by B3LYP-D4 in C-PCM water, in PySCF (20 atoms): 182 s on 8 vCPUs (AMD EPYC).", "vibrations by B3LYP-D4 in C-PCM water, in PySCF (20 atoms): 343 s on 16 vCPUs (AMD EPYC).", "search by a learned potential (OrbMol-v2) plus a model of solvation, 3 runs (3 to 10 atoms): 10 to 256 s each on 4 vCPUs (AMD EPYC).", "def2-TZVPD single points in PySCF, in four functionals in SMD water, and in ωB97M-V also in C-PCM and a vacuum, 5 runs (3 to 20 atoms): 18 to 464 s each on 4 vCPUs (AMD EPYC, Intel Xeon)."]}